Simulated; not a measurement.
{"material": "amorphous Si₀.₈Ta₀.₂O₁.₂₈N₀.₅₅ on GaN", "family": "amorphous insulators on GaN and silicon carbide", "design": {"channel": "GaN", "host": "Si", "guest": "Ta", "share": 0.2, "nitrogen": 0.3}, "what": "one cell of amorphous Si₀.₈Ta₀.₂O₁.₂₈N₀.₅₅", "formula": "Ta8N22O51Si32", "method": "Quenched from the melt with the learned potential PET-MAD, which also gave the vibrations, and relaxed with its cell in r²SCAN (our DFT code). The gap with vibrations is from one snapshot, so its difference from the gap at rest is noisy. A gap is at Γ. It passes over one filled level for every 20 anions, and up to as many empty ones that are spread over fewer than ten atoms. The optical permittivity is from r²SCAN in VASP.", "check_against_measurements": {"summary": "Barriers for holes were compared with 18 photoemission values from three groups, mostly of simple oxides on GaN. A change of insulator within one group's values was 0.63 eV off, against 1.03 eV for predicting no change, but among the metal oxides alone it was hardly better than predicting no change. Barriers for electrons failed the same check (1.6 eV off, no better than no change), and oxynitrides, the interface's own dipole and the other properties are unchecked.", "properties": {"barrier for holes": {"bar": "missed, with an error in a change of 0.63 eV, where 0.5 was allowed and predicting no change gives 1.03", "least_change_taken_as_resolved": "0.65 eV"}}, "failed": {"barrier for electrons": "an error in a change of 1.63 eV, against a bar of 0.50 and 1.60 for predicting no change"}}, "known_limit": "Against 12 measured cases on GaN and SiC, ten of this method's conduction edges were within about 0.8 eV, as often high as low. MgO's was about 3 eV too low, and that of an oxide of Al and Ti 1.5 eV too high. So a change in the barrier for electrons between insulators was no better than predicting none.", "caveats": ["By our own rule, a cell is partly crystallised if its cations' strongest Bragg peak is over half a perfect crystal's. Glassy ones have 0.15 to 0.4 of it, and some lie between.", "The hybrid's gaps of these glasses can miss those of real films by about 2 eV either way. Silica's is 9.9 eV against a measured 8.9 (Afanas'ev and Stesmans, 2000), and MgO's barriers on GaN are 2.3 eV for holes and 0.1 for electrons, against a measured 1.2 and 2.8 (Supardan and colleagues, 2019)."], "quench_ps": 13.8, "partly_crystallised": false, "density_g_cm3": 3.607, "optical_permittivity_zz": 3.089, "gap_ev": {"r2scan": 3.272, "hse06": 4.235, "dielectric_dependent_pbe0": 5.635, "dielectric_dependent_pbe0_with_vibrations": 5.21}, "cations": {"Si": {"anions_around": 4.0, "median_bond_angstrom": 1.651}, "Ta": {"anions_around": 5.0, "median_bond_angstrom": 1.943}}, "largest_force_left_ev_angstrom": 0.024, "structure_from_learned_potential": {"lattice_angstrom": [[11.695, 0.0, 0.0], [0.0, 11.695, 0.0], [0.0, 0.0, 11.695]], "sites_fractional": [["Ta", 0.8205, 0.3762, 0.3744], ["Si", 0.1424, 0.7366, 0.1624], ["Si", 0.3413, 0.8958, 0.8517], ["Si", 0.2057, 0.0954, 0.51], ["Si", 0.517, 0.827, 0.7424], ["O", 0.5298, 0.1373, 0.2322], ["O", 0.2191, 0.8355, 0.8434], ["N", 0.9446, 0.0541, 0.3294], ["Si", 0.1713, 0.7072, 0.873], ["O", 0.8917, 0.834, 0.699], ["O", 0.8463, 0.2477, 0.2344], ["N", 0.3572, 0.2608, 0.2972], ["Si", 0.6059, 0.2306, 0.8139], ["O", 0.7058, 0.6937, 0.5374], ["O", 0.0679, 0.1106, 0.5219], ["O", 0.8124, 0.0736, 0.6265], ["O", 0.56, 0.617, 0.1713], ["O", 0.6277, 0.7972, 0.0505], ["O", 0.3676, 0.4872, 0.2108], ["Si", 0.6083, 0.3636, 0.5868], ["O", 0.4334, 0.6809, 0.4702], ["Si", 0.017, 0.5523, 0.2729], ["Si", 0.2465, 0.5243, 0.266], ["Si", 0.887, 0.9317, 0.0754], ["O", 0.4014, 0.1892, 0.0605], ["O", 0.232, 0.6634, 0.2428], ["Ta", 0.8212, 0.2324, 0.6103], ["N", 0.5519, 0.0104, 0.9891], ["O", 0.4787, 0.1735, 0.8448], ["Si", 0.2805, 0.492, 0.7414], ["O", 0.5404, 0.413, 0.0839], ["Si", 0.9847, 0.5497, 0.5273], ["Si", 0.0014, 0.1562, 0.4104], ["O", 0.4116, 0.854, 0.0958], ["O", 0.6991, 0.1369, 0.8602], ["N", 0.6126, 0.582, 0.949], ["N", 0.0032, 0.6916, 0.2179], ["Ta", 0.9256, 0.4187, 0.9977], ["N", 0.2699, 0.2199, 0.5204], ["Ta", 0.4428, 0.6055, 0.8727], ["O", 0.038, 0.4591, 0.6156], ["Si", 0.6875, 0.0668, 0.9787], ["N", 0.408, 0.927, 0.7283], ["Si", 0.754, 0.5741, 0.5945], ["Si", 0.3662, 0.6571, 0.5916], ["N", 0.9692, 0.4121, 0.8509], ["O", 0.7781, 0.6628, 0.1229], ["O", 0.7013, 0.1672, 0.0751], ["N", 0.4649, 0.8025, 0.887], ["Si", 0.4384, 0.1027, 0.9577], ["Si", 0.5203, 0.8682, 0.0093], ["O", 0.9466, 0.5766, 0.0209], ["O", 0.9031, 0.4717, 0.2657], ["N", 0.974, 0.0437, 0.0873], ["O", 0.7799, 0.9688, 0.9927], ["O", 0.0046, 0.2997, 0.0753], ["Si", 0.4603, 0.8058, 0.4165], ["O", 0.7233, 0.0616, 0.3106], ["O", 0.8251, 0.617, 0.7096], ["O", 0.4913, 0.3535, 0.5188], ["N", 0.6437, 0.8748, 0.6981], ["O", 0.5901, 0.7993, 0.3692], ["O", 0.0492, 0.561, 0.4073], ["N", 0.2703, 0.6137, 0.8299], ["N", 0.3239, 0.0026, 0.9534], ["O", 0.0816, 0.2151, 0.3089], ["O", 0.6068, 0.3507, 0.8804], ["O", 0.6749, 0.3423, 0.3], ["Si", 0.3366, 0.9032, 0.6051], ["Si", 0.2692, 0.9393, 0.2916], ["Si", 0.7157, 0.7662, 0.4195], ["N", 0.9021, 0.2554, 0.4589], ["O", 0.4722, 0.6942, 0.6998], ["N", 0.7859, 0.8922, 0.4523], ["O", 0.7154, 0.3254, 0.5033], ["O", 0.2387, 0.9975, 0.6025], ["O", 0.4429, 0.9051, 0.5136], ["Si", 0.6344, 0.4382, 0.9809], ["Si", 0.3017, 0.939, 0.0871], ["Si", 0.4663, 0.524, 0.1263], ["Ta", 0.7763, 0.9142, 0.6222], ["O", 0.3275, 0.0374, 0.1942], ["N", 0.3121, 0.5296, 0.6088], ["O", 0.9239, 0.8109, 0.0122], ["O", 0.3931, 0.5859, 0.0235], ["N", 0.1344, 0.7097, 0.0182], ["N", 0.1962, 0.879, 0.1745], ["O", 0.1812, 0.3925, 0.7603], ["O", 0.2847, 0.7735, 0.6011], ["O", 0.1226, 0.4846, 0.2109], ["N", 0.8417, 0.8799, 0.2093], ["Si", 0.0416, 0.3837, 0.7314], ["Si", 0.8313, 0.9696, 0.3289], ["Si", 0.9392, 0.7022, 0.713], ["Ta", 0.6808, 0.1926, 0.2318], ["N", 0.6552, 0.2617, 0.6821], ["O", 0.2568, 0.4672, 0.3898], ["O", 0.9541, 0.2725, 0.6899], ["O", 0.7642, 0.4102, 0.0213], ["N", 0.8449, 0.5061, 0.4998], ["O", 0.3674, 0.8487, 0.3235], ["Si", 0.3995, 0.1715, 0.2001], ["Si", 0.8582, 0.7339, 0.2149], ["N", 0.027, 0.6935, 0.8304], ["O", 0.4135, 0.4637, 0.8043], ["Si", 0.6499, 0.6621, 0.0719], ["Ta", 0.9832, 0.1715, 0.1809], ["Si", 0.9936, 0.6978, 0.9752], ["Ta", 0.3432, 0.3332, 0.4389], ["O", 0.2215, 0.0173, 0.3896], ["O", 0.6437, 0.4944, 0.6249], ["O", 0.7964, 0.6944, 0.3344], ["O", 0.9991, 0.6734, 0.5912]]}, "structure_after_r2scan": {"lattice_angstrom": [[11.654, -0.262, 0.02], [-0.262, 11.45, -0.024], [0.02, -0.024, 11.98]], "sites_fractional": [["Ta", 0.8183, 0.3739, 0.3806], ["Si", 0.142, 0.7323, 0.1595], ["Si", 0.3443, 0.8983, 0.8516], ["Si", 0.2049, 0.0914, 0.5044], ["Si", 0.5157, 0.8291, 0.7424], ["O", 0.5326, 0.1351, 0.2282], ["O", 0.221, 0.8341, 0.8423], ["N", 0.946, 0.0617, 0.3253], ["Si", 0.1712, 0.703, 0.8741], ["O", 0.895, 0.8364, 0.6991], ["O", 0.8502, 0.2526, 0.2417], ["N", 0.3649, 0.2627, 0.2986], ["Si", 0.6088, 0.2308, 0.8138], ["O", 0.7175, 0.7021, 0.5405], ["O", 0.0665, 0.1027, 0.5165], ["O", 0.8094, 0.0658, 0.6209], ["O", 0.5526, 0.613, 0.1659], ["O", 0.626, 0.801, 0.0532], ["O", 0.3524, 0.4752, 0.1914], ["Si", 0.608, 0.3585, 0.5884], ["O", 0.4278, 0.6791, 0.4729], ["Si", 0.0168, 0.5546, 0.2835], ["Si", 0.2447, 0.5197, 0.2621], ["Si", 0.8892, 0.9364, 0.0779], ["O", 0.4063, 0.1938, 0.0642], ["O", 0.2332, 0.6603, 0.235], ["Ta", 0.8184, 0.2269, 0.6097], ["N", 0.555, 0.0145, 0.993], ["O", 0.4808, 0.1736, 0.8505], ["Si", 0.2756, 0.4861, 0.7406], ["O", 0.5313, 0.4096, 0.0709], ["Si", 0.9891, 0.5521, 0.533], ["Si", 0.0034, 0.1611, 0.4124], ["O", 0.4092, 0.8489, 0.0917], ["O", 0.7034, 0.1439, 0.8642], ["N", 0.6102, 0.5869, 0.948], ["N", 0.0031, 0.6899, 0.2191], ["Ta", 0.9191, 0.4187, 0.9934], ["N", 0.2668, 0.2228, 0.515], ["Ta", 0.4418, 0.6033, 0.8693], ["O", 0.0373, 0.4584, 0.619], ["Si", 0.6934, 0.0722, 0.9807], ["N", 0.409, 0.9293, 0.7282], ["Si", 0.7576, 0.5758, 0.5959], ["Si", 0.363, 0.6541, 0.593], ["N", 0.9624, 0.4151, 0.8487], ["O", 0.7738, 0.6615, 0.1225], ["O", 0.7106, 0.1741, 0.0755], ["N", 0.4659, 0.8047, 0.8849], ["Si", 0.4423, 0.1058, 0.9642], ["Si", 0.5199, 0.8686, 0.0086], ["O", 0.9406, 0.5792, 0.0201], ["O", 0.8976, 0.4772, 0.2777], ["N", 0.9777, 0.0534, 0.0948], ["O", 0.7846, 0.9744, 0.995], ["O", 0.0, 0.31, 0.0774], ["Si", 0.4593, 0.8062, 0.4192], ["O", 0.7223, 0.0546, 0.3022], ["O", 0.8255, 0.6171, 0.7107], ["O", 0.4916, 0.3503, 0.5209], ["N", 0.6446, 0.8732, 0.6963], ["O", 0.5893, 0.7941, 0.3737], ["O", 0.053, 0.5678, 0.4142], ["N", 0.2665, 0.6087, 0.8287], ["N", 0.3269, 0.0016, 0.9569], ["O", 0.0851, 0.2298, 0.3172], ["O", 0.6105, 0.3588, 0.8695], ["O", 0.6745, 0.3386, 0.3052], ["Si", 0.3387, 0.9043, 0.6062], ["Si", 0.2723, 0.9376, 0.29], ["Si", 0.7175, 0.7646, 0.4161], ["N", 0.9018, 0.2547, 0.4637], ["O", 0.4692, 0.6932, 0.6993], ["N", 0.7908, 0.8929, 0.4456], ["O", 0.7136, 0.32, 0.506], ["O", 0.2416, 0.9966, 0.5963], ["O", 0.4451, 0.9065, 0.5155], ["Si", 0.6311, 0.4407, 0.9757], ["Si", 0.3035, 0.9366, 0.0875], ["Si", 0.4568, 0.5187, 0.1155], ["Ta", 0.7776, 0.9012, 0.6158], ["O", 0.3318, 0.0372, 0.1939], ["N", 0.3079, 0.522, 0.6105], ["O", 0.928, 0.8166, 0.0134], ["O", 0.39, 0.5862, 0.0162], ["N", 0.1344, 0.7088, 0.017], ["N", 0.1976, 0.8767, 0.1754], ["O", 0.1742, 0.3831, 0.7612], ["O", 0.284, 0.7705, 0.6041], ["O", 0.1144, 0.4777, 0.2232], ["N", 0.8439, 0.8785, 0.2074], ["Si", 0.0353, 0.3819, 0.7331], ["Si", 0.8326, 0.9698, 0.3244], ["Si", 0.9428, 0.7048, 0.7163], ["Ta", 0.6859, 0.1901, 0.2296], ["N", 0.6526, 0.256, 0.6812], ["O", 0.2677, 0.474, 0.3852], ["O", 0.9493, 0.2659, 0.6932], ["O", 0.7572, 0.4119, 0.0213], ["N", 0.8473, 0.5083, 0.5052], ["O", 0.3708, 0.8506, 0.3253], ["Si", 0.4053, 0.1753, 0.2008], ["Si", 0.857, 0.7302, 0.2148], ["N", 0.0255, 0.6955, 0.8332], ["O", 0.4066, 0.4593, 0.8023], ["Si", 0.646, 0.6639, 0.072], ["Ta", 0.9897, 0.1824, 0.1877], ["Si", 0.9926, 0.7025, 0.974], ["Ta", 0.3469, 0.3364, 0.4368], ["O", 0.2213, 0.0135, 0.3861], ["O", 0.6434, 0.4945, 0.6234], ["O", 0.7909, 0.6886, 0.3309], ["O", 0.007, 0.6766, 0.5993]]}, "run_times": ["r²SCAN and HSE06 on the channel's crystal in our DFT code (4 atoms): 11 s on 16 vCPUs (Intel Xeon).", "melt, quench and vibrations of the glass with PET-MAD, 6 runs (113 atoms): 2,374 to 2,473 s each on 4 vCPUs (AMD EPYC).", "r²SCAN relaxation of the glass in our DFT code, 6 runs (113 atoms): 120 to 765 s each on 16 vCPUs (AMD EPYC, Intel Xeon).", "levels of the glass in our DFT code, once with HSE06 and twice with dielectric-dependent PBE0, 6 runs (113 atoms): 198 to 462 s each on 16 vCPUs (AMD EPYC, Intel Xeon).", "melt and quench of the insulator on the channel with PET-MAD, 10 runs (303 atoms): 1,534 to 1,923 s each on 16 vCPUs (AMD EPYC, Intel Xeon).", "r²SCAN relaxation of the stack in our DFT code, 10 runs (393 atoms): 356 to 1,031 s each on 16 vCPUs (AMD EPYC, Intel Xeon)."]}